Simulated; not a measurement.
{"formula": "TaCo6Zn5", "space_group": "Cmmm", "property": "magnetic ground state among collinear orders", "method": {"name": "r²SCAN", "program": "dft", "known_error": "On metals of V to Ni other than oxides and halides in our tests, it told rightly whether a magnet has a net moment or is an antiferromagnet in 82 of 96, made strong magnets' net moments 14% too large on average, and gave moments to 13 of 22 that have no magnetic order. Its competing phases and elements may have used any of our builds. Put on one zero, their energies agreed within 0.13 meV per atom in nine of ten, but about one magnetic run in fifty ended in another state."}, "notes": ["The moments are spins alone, and a site's is that within a sphere whose radius is about 0.4 of its atom's shortest bond.", "A label such as Co1 counts that element's sites, in the structure's order.", "The values with spin–orbit coupling rest on a further run, with no atom moved and the spins started along c. All the others leave it out.", "r²SCAN puts the magnetic metals Cr, Fe and Co too low in energy beside many of their compounds, so one that has been made can seem unstable, most of all where that element is among its competing phases.", "Plain r²SCAN's moments in the antiferromagnetic metals that we tested were about right where the measured ones are large, but 1 to 2 μB too high where those are about 2 μB or less. Plain r²SCAN also gives moments, small or large, to many metals that have no magnetic order."], "caution": "Some of these results are doubtful; see the notes after them.", "structure": {"cell": {"a": 4.12, "b": 12.351, "c": 5.747}, "sites": [["Ta", "2a", 0, 0, 0], ["Co", "4l", 0, 0.5, 0.2517], ["Co", "8n", 0, 0.1683, 0.254], ["Zn", "2d", 0, 0, 0.5], ["Zn", "4i", 0, 0.3336, 0], ["Zn", "4j", 0, 0.3366, 0.5]], "relaxed_in": "r²SCAN", "starting_structure": "a calculated one from the Alexandria database"}, "values": {"magnetic_order": "antiferromagnetic", "kind_of_order_is_decided_in_this_method": true, "net_moment_μB_per_formula_unit": 0.0, "site_moments_μB": {"Co1": [1.07, -1.07], "Co2": [1.31, -1.31]}, "with_spin_orbit": {"sizes_of_spin_moments_μB": {"Co": {"from": 1.08, "to": 1.31}}}, "without_it_on_the_same_k_points": {"sizes_of_spin_moments_μB": {"Co": {"from": 1.08, "to": 1.31}}}, "list_of_orders": [{"order": "the ground state's order (spins opposed in all of the Co2–Co2 pairs at 2.83 Å, all of the Co1–Co1 pairs at 2.85 Å, all of the Co2–Co2 pairs at 2.88 Å and all of the Co1–Co1 pairs at 2.89 Å)", "energy_meV_per_magnetic_atom": -92}, {"order": "spins opposed in all of the Co2–Co2 pairs at 2.83 Å, all of the Co1–Co1 pairs at 2.85 Å, all of the Co2–Co2 pairs at 2.88 Å and none of the Co1–Co1 pairs at 2.89 Å", "energy_meV_per_magnetic_atom": -77}, {"order": "spins opposed in none of the Co2–Co2 pairs at 2.83 Å, none of the Co1–Co1 pairs at 2.85 Å, all of the Co2–Co2 pairs at 2.88 Å and all of the Co1–Co1 pairs at 2.89 Å", "energy_meV_per_magnetic_atom": -57}, {"order": "parallel spins", "energy_meV_per_magnetic_atom": 0}]}, "ground_state": {"method": "r²SCAN", "program": "dft", "energy_above_hull_meV_per_atom": 101}, "notes_on_the_results": {"notes": ["By their coarse meshes of k-points, the list's energies can be several meV off.", "Spins are opposed in all of the Co2–Co2 pairs at 2.83 Å and in all of the Co1–Co1 pairs at 2.85 Å.", "This is the lowest state found from 45 collinear starts. The list's distances and energies, per Co, are from rougher runs with fewer k-points, on one structure close to the final one. With the two compared states relaxed and with the full k-points, this state lies 53 meV per Co below the state that parallel spins led to. Some spins of a parallel start turned over by themselves, so there is no relaxed parallel state to compare with. The list leaves out further states, from −57 up."]}}